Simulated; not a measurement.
{"material": "amorphous SiO₂/largely crystalline HfO₂ with an oxide layer of 50% Ce and 50% Ge", "family": "dipole layers between amorphous silica and largely crystalline hafnia", "design": {"dopant": "Ge", "codopant": "Ce", "share": 50}, "added_cations_1e14_per_cm2": {"Ce": 3.63, "Ge": 3.63}, "method": "Learned potentials made this structure. NEP89 quenched the two films, and PET-MAD relaxed them, and then, with every mass set to 25 u, melted the middle of the stack at 5000 K, held it at 3200 K for 4.5 ps, cooled it to 1400 K in 9 ps and then to 100 K, and relaxed it. r²SCAN at 500 eV (PAW, Γ point, dipole correction) then relaxed it for up to 12 steps, towards 0.12 eV/Å. Atoms tagged 0 stayed where the potentials put them, and those tagged 2 moved as one body. The undoped stacks' and crystalline oxides' values were calculated beforehand in the DFT code, with the same PAW files. A threshold shift is the vacuum step of a blank, which is the same stack with a layer of HfO₂, less this stack's.", "check_against_measurements": "This method missed its check: for six elements, differences between mean shifts were 0.32 V off, where 0.25 was allowed and predicting no change gives 0.44. That supports a large change's direction, and not its size. The other quantities are unchecked. No measured shift was compared for Ce. No measured shift was compared for Ge.", "limits": "There is no silicon channel, gate metal or fixed charge, and the layer was put at the interface by hand. The potentials have no explicit long-range electrostatics. PET-MAD's energies favour large dipoles more than r²SCAN's do, so it probably exaggerates differences between layers. The slab's free faces can set its gap. The melt's height is fixed by an assumed volume for each oxide, which the added thickness mostly repeats.", "note": "This is one small glass. Its step scatters from glass to glass by 0.6 to 1.2 V, depending on the layer, so only the mean of many is a prediction. A state's shares are as the DFT code divides it among the atoms, and another division would give other shares.", "zero_of_the_shifts": "The blank only adds HfO₂ to HfO₂, which should shift nothing, yet its vacuum step lies 0.26 ± 0.05 V from that of the stack with no layer, for an unknown cause. So the zero of these shifts is unsure by about that much, and those from the blank were mostly more negative than the measured ones.", "threshold_shift_of_all_cells_V": {"mean": -0.392, "standard_error": 0.061, "cells": 122, "mean_from_the_stack_with_no_layer": -0.126}, "r2SCAN": {"vacuum_step_hafnia_less_silica_eV": -1.718, "slab_gap_eV": 1.401, "highest_filled_state_shares": {"Si": 0.0, "O": 0.94, "Hf": 0.04, "Ge": 0.0, "Ce": 0.02}, "lowest_empty_state_shares": {"Si": 0.0, "O": 0.03, "Hf": 0.0, "Ge": 0.0, "Ce": 0.97}, "threshold_shift_V": -0.123, "largest_force_left_eV_per_angstrom": 0.102, "dopants": {"Ce": {"effective_coordination_number": 4.45, "oxygen_bond_angstrom": 2.211, "share_of_its_oxygens_on_Si": 0.37, "share_of_its_oxygens_on_Hf": 0.42}, "Ge": {"effective_coordination_number": 3.94, "oxygen_bond_angstrom": 1.75, "share_of_its_oxygens_on_Si": 0.46, "share_of_its_oxygens_on_Hf": 0.15}}, "Si_O_Si_bridges": 39, "oxygens_on_one_Si": 18, "O_O_bonds": 0}, "structure_from_the_learned_potentials": {"cell_angstrom": [10.5, 10.5, 30.0], "elements": "Si O O O O Si Si O O O Si O Si O O Si Si O Si Si O O O O O O O Si O O Si O O O O O O O Si O Si Si O O Si O Si O O O O Si O O O O Si O O O Si O O Si O O Si O O Si Si Si O O O O Hf O O Hf Hf O O O O O Hf O O O O O Hf O O O Hf O O O O O O Hf O O Hf Hf Hf O O O O O Hf O O Hf Hf Hf O O Hf O O Hf O O O O Hf Hf O O Hf O Hf O Hf Hf O Hf Hf O O O O O O Ge Ge O Ce Ce O Ge O O O Ge O O O Ce O O O Ce", "tags": "111110100100100011010101010011010011110010011010100100100001111001011011112111211211121112121122212211112122121221111112222221212122112222122222111111111111111111111111", "positions_angstrom": [[3.328, 3.35, 13.748], [0.782, 7.254, 14.5], [2.818, 4.843, 13.532], [7.648, 6.874, 13.469], [0.403, 5.782, 16.962], [1.683, 9.349, 6.218], [9.254, 6.651, 9.964], [3.358, 4.165, 8.814], [4.925, 0.256, 5.976], [8.566, 7.684, 11.008], [9.61, 0.079, 6.403], [5.833, 0.377, 8.443], [4.041, 1.377, 11.513], [0.012, 7.313, 9.095], [5.95, 8.423, 5.647], [5.747, 9.278, 8.713], [8.509, 2.007, 10.295], [2.656, 1.291, 16.606], [7.364, 8.308, 6.491], [8.135, 8.078, 12.548], [2.105, 6.207, 8.062], [1.07, 8.358, 16.866], [8.967, 1.576, 6.225], [7.982, 0.476, 10.631], [4.511, 8.769, 7.767], [5.828, 9.154, 10.298], [7.072, 8.589, 8.074], [4.584, 9.181, 6.173], [10.006, 2.681, 10.339], [0.461, 0.896, 12.211], [1.116, 0.447, 8.523], [3.906, 2.716, 12.377], [8.209, 4.13, 6.915], [3.106, 8.949, 5.495], [5.088, 0.602, 15.39], [3.293, 3.922, 17.089], [4.533, 3.233, 14.823], [2.997, 0.221, 12.016], [8.014, 2.541, 7.147], [8.266, 6.064, 8.815], [1.228, 6.894, 16.123], [0.682, 6.831, 7.69], [0.907, 7.991, 6.612], [1.222, 8.763, 12.209], [6.643, 10.23, 11.246], [1.533, 2.036, 8.508], [0.419, 8.628, 13.687], [8.243, 2.182, 8.719], [9.579, 5.35, 10.885], [2.145, 10.183, 7.53], [6.48, 2.259, 6.739], [1.481, 10.279, 11.593], [10.131, 0.107, 7.96], [10.202, 5.732, 7.034], [7.029, 1.717, 14.167], [7.892, 6.78, 6.322], [8.597, 5.654, 7.265], [3.987, 2.076, 7.548], [8.492, 9.428, 6.083], [0.555, 3.806, 12.379], [2.3, 2.652, 17.348], [3.298, 6.383, 10.561], [7.802, 2.837, 11.536], [5.31, 1.259, 7.18], [0.48, 10.253, 5.524], [3.623, 1.772, 10.028], [3.064, 2.584, 8.747], [1.26, 10.298, 10.003], [7.066, 9.295, 12.479], [2.675, 5.5, 9.382], [0.128, 4.116, 10.849], [6.538, 5.805, 13.971], [5.318, 3.043, 19.369], [2.814, 6.592, 15.873], [2.016, 9.342, 22.691], [7.301, 0.159, 20.84], [7.325, 9.43, 19.137], [5.24, 6.118, 13.043], [9.014, 9.342, 22.689], [3.852, 9.281, 19.133], [2.111, 6.732, 20.316], [3.766, 9.016, 24.504], [3.407, 8.603, 14.018], [5.723, 8.105, 18.704], [0.167, 0.219, 20.886], [2.011, 1.369, 22.489], [0.074, 4.48, 18.572], [0.168, 5.565, 20.817], [5.504, 0.082, 18.993], [5.515, 4.09, 22.69], [6.797, 2.677, 16.748], [9.016, 4.094, 22.693], [5.564, 6.848, 20.37], [8.846, 3.032, 18.537], [3.765, 1.323, 24.444], [0.264, 6.575, 24.454], [3.767, 10.455, 22.973], [8.799, 5.512, 18.892], [7.265, 6.574, 24.449], [2.016, 4.094, 22.688], [8.936, 8.273, 18.63], [0.517, 7.946, 19.947], [3.763, 0.455, 20.822], [5.664, 1.412, 20.442], [0.268, 3.764, 24.503], [7.341, 7.939, 20.619], [5.515, 7.87, 24.08], [0.264, 10.457, 22.974], [7.177, 4.147, 19.198], [7.264, 3.764, 24.505], [0.363, 2.716, 20.143], [0.264, 9.018, 24.503], [9.013, 1.37, 22.493], [8.991, 0.352, 18.874], [3.815, 4.313, 18.987], [3.884, 5.421, 20.806], [7.393, 2.69, 20.603], [9.154, 1.677, 20.373], [9.162, 6.936, 20.29], [9.014, 7.87, 24.08], [9.016, 6.621, 22.495], [3.766, 6.574, 24.452], [5.514, 2.618, 24.079], [5.513, 1.369, 22.493], [0.265, 1.324, 24.446], [1.835, 1.245, 20.374], [7.263, 9.015, 24.504], [9.51, 2.428, 14.102], [5.513, 6.617, 22.496], [3.15, 7.334, 18.609], [9.015, 2.619, 24.079], [2.014, 7.871, 24.083], [2.739, 2.436, 18.971], [7.086, 5.364, 20.817], [0.265, 5.209, 22.98], [5.516, 9.34, 22.687], [3.766, 5.208, 22.978], [7.266, 1.323, 24.45], [0.153, 9.348, 18.338], [7.266, 5.206, 22.978], [2.014, 6.621, 22.499], [2.015, 2.619, 24.075], [7.266, 10.457, 22.976], [3.765, 3.765, 24.503], [7.275, 10.221, 17.072], [5.534, 5.473, 18.642], [9.38, 8.718, 13.322], [0.71, 2.996, 17.281], [1.923, 5.048, 19.17], [7.952, 2.886, 13.27], [0.552, 2.303, 13.237], [3.891, 8.102, 20.797], [8.906, 1.532, 16.784], [4.743, 6.854, 16.736], [7.313, 4.39, 13.738], [5.801, 9.752, 16.289], [0.838, 9.967, 14.46], [2.045, 2.336, 14.163], [6.012, 8.222, 15.572], [5.829, 2.232, 15.379], [5.551, 0.843, 11.658], [1.354, 4.681, 10.023], [1.968, 10.178, 19.012], [3.285, 6.794, 12.821], [4.161, 9.301, 17.019], [10.353, 0.227, 16.789], [6.075, 5.713, 15.517], [2.749, 10.134, 15.326]]}, "structure_after_r2SCAN": {"cell_angstrom": [10.5, 10.5, 30.0], "elements": "Si O O O O Si Si O O O Si O Si O O Si Si O Si Si O O O O O O O Si O O Si O O O O O O O Si O Si Si O O Si O Si O O O O Si O O O O Si O O O Si O O Si O O Si O O Si Si Si O O O O Hf O O Hf Hf O O O O O Hf O O O O O Hf O O O Hf O O O O O O Hf O O Hf Hf Hf O O O O O Hf O O Hf Hf Hf O O Hf O O Hf O O O O Hf Hf O O Hf O Hf O Hf Hf O Hf Hf O O O O O O Ge Ge O Ce Ce O Ge O O O Ge O O O Ce O O O Ce", "tags": "111110100100100011010101010011010011110010011010100100100001111001011011112111211211121112121122212211112122121221111112222221212122112222122222111111111111111111111111", "positions_angstrom": [[3.395, 3.373, 13.721], [0.87, 7.357, 14.522], [2.902, 4.876, 13.54], [7.769, 6.886, 13.456], [0.615, 5.943, 16.975], [1.683, 9.349, 6.218], [9.26, 6.65, 9.959], [3.358, 4.165, 8.814], [4.925, 0.256, 5.976], [8.617, 7.713, 11.001], [9.61, 0.079, 6.403], [5.833, 0.377, 8.443], [4.079, 1.391, 11.487], [0.012, 7.313, 9.095], [5.95, 8.423, 5.647], [5.747, 9.278, 8.713], [8.548, 2.019, 10.276], [3.023, 1.492, 16.542], [7.364, 8.308, 6.491], [8.208, 8.114, 12.541], [2.105, 6.207, 8.062], [1.309, 8.512, 16.852], [8.967, 1.576, 6.225], [8.029, 0.498, 10.659], [4.511, 8.769, 7.767], [5.862, 9.156, 10.299], [7.072, 8.589, 8.074], [4.584, 9.181, 6.173], [10.055, 2.67, 10.321], [0.514, 0.926, 12.19], [1.116, 0.447, 8.523], [3.936, 2.737, 12.34], [8.209, 4.13, 6.915], [3.106, 8.949, 5.495], [5.239, 0.558, 15.244], [3.621, 4.129, 17.09], [4.628, 3.225, 14.768], [3.048, 0.23, 11.99], [8.014, 2.541, 7.147], [8.266, 6.064, 8.815], [1.413, 7.036, 16.104], [0.682, 6.831, 7.69], [0.907, 7.991, 6.612], [1.285, 8.796, 12.21], [6.681, 10.24, 11.243], [1.533, 2.036, 8.508], [0.488, 8.712, 13.683], [8.243, 2.182, 8.719], [9.591, 5.353, 10.882], [2.145, 10.183, 7.53], [6.48, 2.259, 6.739], [1.53, 10.307, 11.579], [10.131, 0.107, 7.96], [10.202, 5.732, 7.034], [7.024, 1.696, 13.85], [7.892, 6.78, 6.322], [8.597, 5.654, 7.265], [3.987, 2.076, 7.548], [8.492, 9.428, 6.083], [0.568, 3.821, 12.372], [2.631, 2.832, 17.294], [3.306, 6.368, 10.576], [7.847, 2.935, 11.445], [5.31, 1.259, 7.18], [0.48, 10.253, 5.524], [3.628, 1.776, 10.016], [3.064, 2.584, 8.747], [1.276, 10.292, 9.996], [7.107, 9.3, 12.476], [2.675, 5.5, 9.382], [0.138, 4.118, 10.838], [6.668, 5.824, 13.98], [5.624, 3.187, 19.336], [2.977, 6.709, 15.8], [2.301, 9.538, 22.656], [7.591, 0.332, 20.791], [7.575, 9.554, 19.089], [5.329, 6.156, 13.121], [9.299, 9.538, 22.655], [4.132, 9.434, 19.089], [2.367, 6.874, 20.285], [4.051, 9.212, 24.469], [3.492, 8.711, 14.019], [5.976, 8.252, 18.671], [0.435, 0.382, 20.822], [2.296, 1.565, 22.455], [0.358, 4.593, 18.531], [0.462, 5.75, 20.808], [5.78, 0.237, 18.956], [5.8, 4.286, 22.655], [7.028, 2.592, 16.475], [9.301, 4.29, 22.658], [5.828, 7.02, 20.339], [9.055, 3.152, 18.438], [4.05, 1.519, 24.409], [0.549, 6.771, 24.419], [4.052, 10.651, 22.938], [9.091, 5.637, 18.907], [7.55, 6.77, 24.414], [2.301, 4.29, 22.653], [9.211, 8.415, 18.607], [0.792, 8.112, 19.923], [4.044, 0.637, 20.784], [5.948, 1.562, 20.409], [0.553, 3.96, 24.468], [7.611, 8.112, 20.585], [5.8, 8.065, 24.045], [0.549, 10.653, 22.939], [7.462, 4.326, 19.224], [7.549, 3.96, 24.47], [0.614, 2.857, 20.057], [0.549, 9.213, 24.468], [9.298, 1.566, 22.458], [9.205, 0.483, 18.803], [4.1, 4.455, 18.999], [4.159, 5.588, 20.787], [7.687, 2.87, 20.607], [9.408, 1.815, 20.318], [9.44, 7.092, 20.267], [9.299, 8.066, 24.045], [9.301, 6.817, 22.461], [4.051, 6.77, 24.417], [5.799, 2.814, 24.044], [5.798, 1.565, 22.458], [0.55, 1.52, 24.411], [2.116, 1.401, 20.323], [7.548, 9.211, 24.469], [9.551, 2.424, 14.076], [5.798, 6.813, 22.461], [3.412, 7.452, 18.58], [9.3, 2.814, 24.044], [2.299, 8.067, 24.048], [3.034, 2.59, 18.933], [7.384, 5.56, 20.808], [0.55, 5.405, 22.946], [5.801, 9.536, 22.652], [4.051, 5.403, 22.943], [7.551, 1.519, 24.415], [0.401, 9.525, 18.343], [7.55, 5.402, 22.943], [2.299, 6.817, 22.464], [2.3, 2.815, 24.04], [7.551, 10.653, 22.941], [4.05, 3.961, 24.468], [7.486, 10.256, 16.976], [5.815, 5.62, 18.644], [9.446, 8.779, 13.317], [1.047, 3.185, 17.23], [2.19, 5.169, 19.164], [8.036, 2.923, 13.172], [0.615, 2.319, 13.231], [4.168, 8.274, 20.754], [9.074, 1.609, 16.725], [4.925, 6.899, 16.698], [7.427, 4.408, 13.727], [5.997, 9.782, 16.199], [0.924, 10.052, 14.446], [2.106, 2.372, 14.156], [6.196, 8.239, 15.51], [5.956, 2.183, 15.169], [5.585, 0.859, 11.612], [1.358, 4.691, 10.018], [2.25, 10.334, 18.966], [3.374, 6.854, 12.849], [4.381, 9.391, 16.989], [10.683, 0.43, 16.81], [6.264, 5.712, 15.546], [2.822, 10.199, 15.387]]}, "run_times": ["melt and quench of 2 cells with the learned potential PET-MAD, 64 runs (168 atoms): 2,917 to 5,629 s each on 4 vCPUs (AMD EPYC, Intel Xeon).", "r²SCAN relaxation, 128 runs (168 atoms): 474 to 12,619 s each on 16 vCPUs (AMD EPYC, Intel Xeon).", "HSE06 single point, 4 runs (168 atoms): 518 to 1,249 s each on 16 vCPUs (AMD EPYC, Intel Xeon)."]}